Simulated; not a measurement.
{"fragment": "CH2CC", "formula": "C3H2", "face": "Al₃Sc(111)", "about": "Part of a network of reactions for the thermal atomic layer deposition of Al3Sc on itself. The slab was cut from the crystal at rev-vdW-DF2's lattice (a = 4.094 Å), and is 7.3 Å thick, with its lowest 50% of atoms held and Al and Sc outermost. In rev-vdW-DF2 it had the lowest surface energy of 9 endings of 5 low-index faces that aren't polar, each in its smallest cell, at chemical potentials midway between those of the film's equilibria with its two neighbouring solids. In rev-vdW-DF2's tests of this slab with Cl, CO and an adatom, a finer k-mesh than the energies' moved an energy of adsorption by up to 0.03 eV (2.3%), a wider cell (where the site was the same) by 0.04 eV (2.8%), and more held layers by 0.11 eV (7.6%), where the percentages are of those energies' mean size.", "method": "Plane-wave PAW DFT. rev-vdW-DF2 made the structures and vibrations, from starts that learned potentials proposed, and r²SCAN+rVV10, optB88-vdW and RPBE are single points on those structures. optB88-vdW is close kin to rev-vdW-DF2, so their agreement shows little, and RPBE has no dispersion, so it binds large fragments too weakly. A star marks what is adsorbed. Each fragment is alone in its cell on a clean face, where a film that grows is crowded and rough. Energies are electronic, with no zero-point energy unless they say so. The slab is Al48Sc16, with its lowest 32 atoms held, in a cell of 1.16 nm² by 22.5 Å, with a dipole correction. Its k-mesh is 2×2 shifted for structures and 3×3 shifted for energies, which are extrapolated from a Gaussian smearing of 0.2 eV. Each energy had a search for lower electronic states. rev-vdW-DF2's also tested for a magnet, and the other methods have spin only where it found one. Free molecules and solids were relaxed in rev-vdW-DF2 too, in cells and meshes of their own, and each method has one cutoff for them and the slab. Atoms count as bonded within 1.22 times the sum of their covalent radii plus 0.1 Å, and hollows of different stacking aren't told apart. Wavenumbers are with the slab held still, so by the reduced mass the stretch of a bond to one of its atoms is too low, by up to about half where that atom is much the lighter.", "search": "The learned potential PET-MAD relaxed 112 starts, which were made by docking it at random sites. It then tried 64 changes to the lowest. Another learned potential relaxed 144 more starts. DFT relaxed 5 of the proposed structures.", "known_errors": ["Against 9 binding energies of H, O and small molecules on Ru, Rh and Ir, derived from measurements, the mean absolute error was 0.33 eV (29% of the mean size) in rev-vdW-DF2, 0.49 (43%) in r²SCAN+rVV10, 0.33 (29%) in optB88-vdW and 0.29 (25%) in RPBE. In rev-vdW-DF2, all of them were too strong. RPBE's error is mostly that of NH₃ and two alkanes, which it binds too weakly or not at all. In rev-vdW-DF2, 7 differences between them of over 0.2 eV (0.61 on average) were 25% off, and 100% had the right sign. So rev-vdW-DF2 missed our pass mark (0.2 eV and 25%, with differences under 50% off and 85% right in sign). Trends between faces are barely tested. No measured case had a halogen, a precursor or a large ligand, or was on Mo or a compound.", "A random 75 early fragments were searched again, about three times as hard and from another seed. In rev-vdW-DF2 that found a state over 0.1 eV lower (3% of a mean formation energy) in 6 of them, by at most 0.8 eV. The larger ones among them had had about 50 to 65 starts on PET-MAD, where later ones have 112."], "first_starts_that_became_something_else_on_PET-MAD": {"cyclo[CCCH2]*": 3}, "formation_energy_eV": {"reaction": "3 CH4(g) → CH2CC* + 5 H2(g)", "rev-vdW-DF2": 4.12, "r²SCAN+rVV10": 4.53, "optB88-vdW": 4.03, "RPBE": 5.03, "range": "1.00 eV, 23% of their mean size (0.50 eV without RPBE)", "signs": "agree"}, "in_rev-vdW-DF2": {"bonded": "C to 2 Al and 1 Sc; C to 1 Al and 1 Sc (×2)", "bonds_to_the_slab_Å": {"C1–Al(s)": [1.97, 2.37], "C1–Sc(s)": [2.37], "C2–Sc(s)": [2.34], "C2–Al(s)": [2.53], "C3–Al(s)": [2.34], "C3–Sc(s)": [2.63]}, "own_bonds_Å": {"C1–C2": 1.27, "C2–C3": 1.41, "C3–H4": 1.1, "C3–H5": 1.1}, "bader_charge_e": -1.72, "bader_charges_e": {"C1": -0.88, "C2": -0.54, "C3": -0.42, "H4": 0.06, "H5": 0.06}, "work_function_eV": {"clean": 4.43, "with_it": 4.23}, "d_band_centre_of_the_bonded_atoms_when_clean_eV": 1.95, "largest_move_of_a_slab_atom_Å": 0.17, "wavenumbers_cm-1": "117 175 226 237 315 356 490 541 875 1015 1033 1373 1868 2938 3001", "poses_and_their_eV_above_it_on_the_structures_mesh": [["C to 2 Al and 1 Sc; C to 1 Al and 1 Sc (×2)", 0.0], ["C to 2 Al and 1 Sc; C to 1 Sc (×2)", 0.03], ["C to 2 Al and 1 Sc; C to 1 Al and 1 Sc (×2)", 0.07], ["C to 2 Al and 1 Sc (×2); C to 1 Sc", 0.11]], "structure_Å": "C1 0.00 0.00 1.32; C2 1.07 0.48 1.79; C3 2.44 0.81 1.94; H4 3.03 0.10 2.54; H5 2.63 1.84 2.28; Sc(s) 1.76 -0.69 -0.11; Al(s) -1.28 -0.79 0.04; Al(s) 0.16 1.87 -0.12; Al(s) 3.22 1.81 -0.02"}, "run_times": ["a search for a fragment's poses with the learned potential PET-MAD (69 atoms): 317 s on 16 vCPUs (AMD EPYC).", "relaxations with a learned potential, and not DFT (69 atoms): 17 s on one shared H100.", "rev-vdW-DF2 relaxation of a slab, 6 runs (64 to 69 atoms): 17 to 311 s each on 16 vCPUs (AMD EPYC, Intel Xeon).", "rev-vdW-DF2 single point on a slab, with a search for lower electronic states, 4 runs (64 to 69 atoms): 12 to 305 s each on 16 vCPUs (AMD EPYC, Intel Xeon).", "r²SCAN+rVV10 single point on a slab, with a search for lower electronic states, 2 runs (64 to 69 atoms): 69 to 71 s each on 16 vCPUs (AMD EPYC).", "optB88-vdW single point on a slab, with a search for lower electronic states, 2 runs (64 to 69 atoms): 29 to 52 s each on 16 vCPUs (AMD EPYC, Intel Xeon).", "RPBE single point on a slab, with a search for lower electronic states, 2 runs (64 to 69 atoms): 25 to 67 s each on 16 vCPUs (AMD EPYC, Intel Xeon).", "rev-vdW-DF2 force constants of an adsorbate by finite differences in the DFT code (69 atoms): 203 s on 16 vCPUs (AMD EPYC)."]}